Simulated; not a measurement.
{"formula": "CuGeAsS", "space_group": "R3m", "property": "point defect", "of": {"defect": "Cr on Cu's site"}, "method": {"name": "HSE06 supercell at one k-point, with the atoms held where r²SCAN left them after a search in PBEsol, and corrected for its size", "program": "VASP 6.6.1, with our DFT code for the band gap and the permittivities, and pydefect 0.10.1 for the correction", "known_error": "Twelve levels of V to Ni in five semiconductors, none an oxide or halide, lay 0.2 eV too near the valence band on average and up to 0.75; those tests had no host whose gap r²SCAN closes."}, "notes": ["Charges from +3 to −3 were calculated, in a supercell of 48 atoms whose images lie 10.2 Å apart. There, at one mean-value k-point, away from Γ, VASP relaxed 37 defect structures with PBEsol, and then, with r²SCAN, the best at each charge that the defect held. A relaxation stops, often at its first step in the second functional, once it is predicted to gain under 4 meV more in the first or 8 meV in the second, and that gain is counted. One that runs out of steps may have up to 50 meV left. The size correction (after Kumagai and Oba) uses a static permittivity of 11.7 to 11.8 by axis, from our DFT code's perturbation theory with r²SCAN. That functional gives this crystal next to no gap, so the permittivity is a rough one, from a coarse k-mesh that avoids the points of high symmetry, and with the response to a field in HSE06.", "Where Cr has a partly filled d or f shell, its levels are less sure, since its structures and spins are r²SCAN's, and a hybrid too can misplace such a shell.", "Only the nearest neighbours are listed, so longer bonds may be left out.", "The remaining notes are on the crystal's structure and ground state.", "r²SCAN puts Cu's and Ag's filled d levels too high, so such a compound's gap is typically 0.6 to 1.1 eV too narrow, and can close."], "caution": "Some of these results are doubtful; see the notes after them.", "structure": {"cell": {"a": 3.843, "c": 18.811}, "sites": [["Cu", "3a", 0, 0, 0], ["Ge", "3a", 0, 0, 0.4823], ["As", "3a", 0, 0, 0.8728], ["S", "3a", 0, 0, 0.3642]], "relaxed_in": "r²SCAN", "starting_structure": "a calculated one from the Alexandria database"}, "values": {"host_band_gap_eV": 0.39, "stable_charges": [1, 0], "further_charges_may_be_stable": true, "transition_levels": [{"charges": "+1/0", "above_valence_band_eV": null, "below_conduction_band_eV": null}]}, "ground_state": {"method": "r²SCAN", "program": "our DFT code", "energy_above_hull_meV_per_atom": 0, "magnetic_order": "none"}, "notes_on_the_results": {"notes": ["VASP then ran HSE06 on two of the defect's structures and on the perfect cell, with the atoms held. Those are the states that were stable in r²SCAN or might become so, and the hybrid hasn't tested any other charge. The valence-band top is the perfect cell's highest level, moved by r²SCAN's step from its k-point to the true top, and the gap of 0.4 eV is HSE06's by our DFT code.", "As the Fermi level rises through the gap, the defect's charge goes from +1 to 0. (+1/0) isn't settled: at a charge of 0, a further electron may well be held like the one before it, but this method can't show by how much. It isn't known whether the defect can turn negative.", "Counting from the valence-band top, the study from r²SCAN's energies, in the same gap, has (+1/0) not settled.", "At a charge of +1, with four unpaired electrons and 92% of the atoms' spin on one Cr, it has 3 S at 2.36 Å and 1 As at 2.59 Å, where Cu had 3 S at 2.29 Å and 1 As at 2.39 Å.", "These further numbers aren't settled. By HSE06's own states, at +1 and 0, (+1/0) lies 0.08 eV inside the conduction band.", "In r²SCAN the crystal's bands meet or nearly do, so its step to the valence-band top is rough."]}, "run_times": {"this_property": ["Our DFT code, r²SCAN single point, 2 runs (4 atoms): 3 s (108 k-points) and 12 s (2,916 k-points) on 4 vCPUs (AMD EPYC).", "Our DFT code, HSE06 single point with band energies, 3 runs (4 atoms, 196 k-points): from 29 s to 47 s (both of those: bands at 3 k-points) on 16 vCPUs (AMD EPYC), summing to 1.9 min.", "Our DFT code, HSE06 single point (4 atoms, 196 k-points): 29 s on 16 vCPUs (AMD EPYC).", "Our DFT code, r²SCAN single point with band energies (4 atoms, 256 k-points, bands at 4 k-points): 7 s on 4 vCPUs (AMD EPYC).", "Our DFT code, r²SCAN DFPT permittivity and Born charges with their ground state, stopped by an error (4 atoms, 108 k-points): 6 s on 16 vCPUs (AMD EPYC).", "Our DFT code, HSE06 DFPT permittivity and Born charges with their ground state (4 atoms, 108 k-points): 8.4 min on 16 vCPUs (AMD EPYC).", "Our DFT code, r²SCAN DFPT Γ-point phonons with their ground state (4 atoms, 108 k-points): 3.8 min on 4 vCPUs (AMD EPYC).", "pydefect, finite-size charge corrections, 40 runs: 1 to 3 s each on 4 vCPUs (AMD EPYC), summing to 75 s.", "Its runs, timed or not, include those on the perfect crystal, and the semilocal search for the defect's structures."]}}